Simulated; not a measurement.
{"formula": "ZrNbNi2Ge4", "space_group": "P4mm", "property": "Bader charges", "method": {"name": "r²SCAN, with Bader's analysis of the density", "program": "our DFT code", "known_error": "In our tests on over 100 crystals, our DFT code's and VASP's mean charges of an element differed by 0.01 e in the median, and by about 0.3 e at most, in perchlorates, where our DFT code's match a calculation with all the electrons."}, "notes": ["Sites are numbered by element in the order of the structure's list, and are given only where an element's atoms differ by 0.05 e or more.", "A Bader charge is not an oxidation state: in a salt it's usually smaller, and in an alloy it also counts how the atoms share the space.", "Our own script averages the atoms' charges, and gives any maximum of the density on a bond between two like atoms of a non-metal or metalloid to those atoms.", "Electrons between the atoms, as in an electride, count as an atom's unless the density has a maximum there.", "The remaining notes are on the crystal's structure and ground state.", "r²SCAN can give a metal moments that are too large, or that the real one lacks, and can choose the wrong order."], "caution": "The crystal's structure or ground state is in some doubt; see the notes after the results.", "structure": {"cell": {"a": 3.708, "c": 9.011}, "sites": [["Zr", "1a", 0, 0, 0], ["Nb", "1b", 0.5, 0.5, 0.472], ["Ni", "2c", 0.5, 0, 0.7295], ["Ge", "1a", 0, 0, 0.5632], ["Ge", "1b", 0.5, 0.5, 0.8916], ["Ge", "2c", 0.5, 0, 0.2431]], "relaxed_in": "r²SCAN", "starting_structure": "a calculated one from the Open Quantum Materials Database"}, "values": {"mean_charges_e": {"Zr": 1.54, "Nb": 1.12, "Ni": -0.24, "Ge": -0.55}, "charges_of_unlike_sites_e": {"Ge1": -0.49, "Ge2": -0.69, "Ge3": -0.5}, "mean_basin_volumes_Å3": {"Zr": 14.1, "Nb": 14.5, "Ni": 12.1, "Ge": 17.8}}, "ground_state": {"method": "r²SCAN", "program": "our DFT code", "energy_above_hull_meV_per_atom": 39, "magnetic_order": "ferromagnetic", "kind_of_order_is_decided_in_this_method": false}, "notes_on_the_results": {"notes": ["The remaining notes are on the crystal's structure and ground state.", "The magnetic order is undecided, since the lowest states are too close to rank with confidence."]}, "run_times": {"this_property": ["Our DFT code, r²SCAN single point with Bader charges (8 atoms, 784 k-points, spin-polarised): 3.3 min on 4 vCPUs (AMD EPYC)."]}}